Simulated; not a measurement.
{"formula": "Cs2KNpO5", "space_group": "Immm", "property": "relaxed structure and formation energy", "method": {"name": "r²SCAN", "program": "dft", "known_error": "On compounds of Pa to Cm in our tests, with or without rVV10, it missed over 50 measured formation enthalpies by 0.07 to 0.08 eV per atom and 147 volumes by 2.2% on average."}, "notes": ["A learned potential took the relaxation's first steps, and DFT finished it. No distortion of lower symmetry was looked for, except any that an order of spins or orbitals brings, so the crystal may be unstable against one.", "The values with spin–orbit coupling rest on a further run, with no atom moved. All the others leave it out. With Pa to Cm we haven't tested the coupling's effect on the formation energy against measurement, and it can differ much between functionals and between programs.", "The hull is built from a list of measured and predicted phases of these elements, in the same method. Most of those were relaxed by a learned potential and then loosely by DFT, which in a few left the potential's cell as it was.", "In our tests the cohesive energies of Th to Cm missed by up to 1 eV per atom.", "A label such as O1 counts that element's sites, in the structure's order.", "The formation energy is relative to bcc Cs, bcc K, α-Np and O₂ molecules.", "Our list of phases has no other structure of this formula, so none was compared.", "Neptunium has no stable isotope, so this crystal is radioactive.", "Where empty 5f levels set the gap, that in r²SCAN can be far narrower than a hybrid functional's, and we haven't tested it against measurement.", "With spin–orbit coupling a gap in r²SCAN is usually too narrow, so it needn't be nearer the real one than the gap without."], "structure": {"cell": {"a": 4.344, "b": 6.328, "c": 13.8}, "sites": [["Cs", "4i", 0, 0, 0.2759], ["K", "2b", 0, 0.5, 0.5], ["Np", "2d", 0.5, 0, 0.5], ["O", "2c", 0.5, 0.5, 0], ["O", "8l", 0, 0.2831, 0.1003]], "relaxed_in": "r²SCAN", "before_relaxation": {"source": "a calculated one from the Alexandria database", "space_group": "Immm", "cell": {"a": 4.367, "b": 6.475, "c": 13.901}, "sites": [["Cs", "4i", 0, 0, 0.2755], ["K", "2b", 0, 0.5, 0.5], ["Np", "2d", 0.5, 0, 0.5], ["O", "2c", 0.5, 0.5, 0], ["O", "8l", 0, 0.2861, 0.1009]]}}, "values": {"formation_energy_eV_per_atom": -2.371, "energy_above_hull_meV_per_atom": 29, "cohesive_energy_eV_per_atom": 4.68, "band_gap_eV": 1.29, "gap_is_direct": false, "least_direct_gap_eV": 1.31, "density_g_per_cm3": 5.45, "volume_Å3_per_atom": 21.07, "magnetic_order": "none", "formation_energy_with_spin_orbit_eV_per_atom": -2.412, "band_gap_with_spin_orbit_eV": 0.9, "least_direct_gap_with_spin_orbit_eV": 0.97, "dimensions_of_bonding": 3, "is_polar": false, "nearest_neighbours_Å": {"Np–O": 1.95, "Cs–O": 3.01, "K–O": 3.14}, "neighbours": {"Cs": "7 O (2 at 3.01 and 5 at 3.09 Å)", "K": "10 O (8 at 3.14 and 2 at 3.16 Å)", "Np": "6 O (4 at 1.95 and 2 at 2.17 Å) [NpO₆ octahedron, uneven bonds]", "O1": "2 Np at 2.17 Å (180° apart), 2 Cs at 3.09 Å and 2 K at 3.16 Å", "O2": "1 Np at 1.95 Å, 3 Cs (1 at 3.01 and 2 at 3.09 Å) and 2 K at 3.14 Å"}, "shortest_distances_of_other_pairs_Å": {"Cs–Np": 3.78, "K–Np": 3.84, "Cs–Cs": 3.9}, "lowest_mixture_of_other_formulas": [{"formula": "CsK2NpO5", "space_group": "Immm", "share_of_atoms": 0.5, "formation_energy_eV_per_atom": -2.426, "structure_is_from": "Alexandria"}, {"formula": "Cs2NpO4", "space_group": "I4/mmm", "share_of_atoms": 0.292, "formation_energy_eV_per_atom": -2.701, "structure_is_from": "the Materials Project"}, {"formula": "Cs5NpO6", "space_group": "C2/m", "share_of_atoms": 0.167, "formation_energy_eV_per_atom": -2.16, "structure_is_by_analogy": true}, {"formula": "CsO2", "space_group": "C2/c", "share_of_atoms": 0.042, "formation_energy_eV_per_atom": -0.957, "structure_is_from": "our own calculations"}], "energy_above_that_mixture_meV_per_atom": 29}, "notes_on_the_results": {"notes": ["Through its 6 O, Np shares corners with 2 Np (Np–O–Np 180°). That count leaves out Cs and K.", "No moments survive from a start with parallel spins.", "The band gap is indirect, from a point near k = (0, 0.25, 1) to the zone-boundary point k = (0.5, 0, 0.5). The least direct gap lies at a point near k = (0, 0.3, 1). Here k is in the reciprocal axes of the conventional cell."]}, "run_times": {"relaxation_and_ground_state": ["The learned potential PET-OMat, first guess at the structure, which DFT may not use (9 atoms): 9 s on 4 vCPUs (AMD EPYC).", "r²SCAN single point, 3 runs (9 atoms): from 4 s (48 k-points) to 17 s (48 k-points, spin-polarised) on 4 vCPUs (AMD EPYC), summing to 30 s.", "r²SCAN single point (9 atoms, 48 k-points, spin-polarised): 21 s on 16 vCPUs (AMD EPYC).", "r²SCAN relaxation (9 atoms, 48 k-points, 5 steps): 15 s on 4 vCPUs (AMD EPYC).", "r²SCAN single point with band energies, 2 runs (9 atoms, 48 k-points): 6 s (bands at 26 k-points) and 10 s (bands at 78 k-points) on 4 vCPUs (AMD EPYC).", "r²SCAN+SOC single point with band energies, 2 runs (9 atoms, 48 k-points): 15 s (bands at 11 k-points) and 58 s (with a search for the band edges over many further k-points) on 16 vCPUs (AMD EPYC).", "Together these used 30 vCPU-minutes."]}}